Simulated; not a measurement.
{"formula": "La2PN", "space_group": "P2/c", "property": "band gap", "method": {"name": "HSE06, without phonons or spin–orbit coupling, but for the values that name the coupling", "program": "dft", "known_error": "In our tests on 27 semiconductors to which it gave under 1 eV, HSE06 missed the measured gap by 0.2 eV on average."}, "notes": ["HSE06's band edges were sought on its k-mesh, at points where the ground state's bands lie at or near their edges, and where its own levels pointed to a narrower gap. So a place that symmetry doesn't fix is usually taken from those bands, and is only rough.", "Coordinates of k are in the reciprocal axes of the conventional cell."], "values": {"band_gap_eV": 0.86, "gap_type": "indirect", "valence_top_at": "near k = (0, 0.05, 0)", "conduction_bottom_at": "near k = (0, 0.14, 0)", "least_direct_gap_eV": 0.89, "least_direct_gap_at": "near k = (0, 0.1, 0)", "band_gap_with_spin_orbit_eV": 0.85}, "structure": {"cell": {"a": 5.98, "b": 5.947, "c": 12.394, "beta": 116.85}, "sites": [["La", "4g", 0.0976, 0.2243, 0.1046], ["La", "4g", 0.3191, 0.2343, 0.8548], ["P", "4g", 0.3831, 0.2648, 0.3752], ["N", "4g", 0.0502, 0.1707, 0.6233]], "relaxed_in": "r²SCAN", "starting_structure": "a calculated one from the Alexandria database"}, "ground_state": {"method": "r²SCAN", "program": "dft", "energy_above_hull_meV_per_atom": 100, "band_gap_eV": 0.64, "magnetic_order": "none"}, "notes_on_the_results": {"notes": ["At their nearest, the two edges' k-points lie 0.10 Å⁻¹ apart.", "The gap with spin–orbit coupling is HSE06's, less the 0.01 eV that the coupling takes from the gap in r²SCAN on this structure."]}, "run_times": {"this_property": ["HSE06 single point with band energies (16 atoms, 48 k-points, bands at 6 k-points): 40 s on 32 vCPUs (AMD EPYC).", "r²SCAN+SOC single point with band energies (16 atoms, 48 k-points, with a search for the band edges over many further k-points): 26 s on 16 vCPUs (AMD EPYC).", "Together these used 28 vCPU-minutes.", "Of these, the runs added for a study of the band edges with spin–orbit coupling (methods run: r²SCAN+SOC) used 6.9 vCPU-minutes.", "A calculation may also rest on runs that weren't added for it."]}}